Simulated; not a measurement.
{"formula": "C10H14MnN8O2", "space_group": "P-1", "property": "phonon spectrum", "method": {"name": "harmonic phonons by finite displacements in r²SCAN+rVV10", "program": "The DFT code for the forces and phonopy 4.13 for the interpolation, with our own scripts for the force constants and sums", "known_error": "In our tests of r²SCAN on magnetic insulators, mostly with a U, the highest optical frequency at Γ, without any longitudinal shift, was typically 1% from the measured one and at worst 35% (17 crystals), and the entropy, which lacks the spins' part, up to 22% too low (4)."}, "notes": ["The force constants are from frozen waves at 8 distinct wavevectors, on a superlattice that is at least 12 Å across.", "The LO–TO splitting is from Born charges and ε∞ found by perturbation theory with PBEsol+U, on the crystal as relaxed in PBEsol+U, with a U of 3.9 eV on Mn, so the longitudinal modes and the highest frequency are less sure than the rest.", "The sums over the modes are given whether or not the crystal survives to each temperature, and leave out anharmonicity, thermal expansion and the spins' part.", "An instability between the calculated wavevectors could be missed, as could a weak one to a uniform strain.", "The Debye temperature is that of a Debye spectrum with the same mean frequency, and can lie far from the usual one, which rests on the sound waves.", "Wavevectors q are in the reciprocal axes of the conventional cell.", "The remaining notes are on the crystal's structure and ground state.", "Without a U, the gap in r²SCAN+rVV10 of a compound with moments on an open d shell can be several times too narrow.", "r²SCAN+rVV10 can choose the wrong magnetic order, or give one to a crystal that really has none."], "caution": "Some of these results are doubtful; see the notes after them.", "structure": {"cell": {"a": 6.258, "b": 7.392, "c": 8.09, "alpha": 99.92, "beta": 104.8, "gamma": 103.12}, "sites": [["Mn", "1a", 0, 0, 0], ["C", "2i", 0.1485, 0.8062, 0.535], ["C", "2i", 0.2075, 0.634, 0.9068], ["C", "2i", 0.2476, 0.3314, 0.871], ["C", "2i", 0.423, 0.6853, 0.4059], ["C", "2i", 0.453, 0.1246, 0.2914], ["O", "2i", 0.2485, 0.1277, 0.2636], ["N", "2i", 0.1607, 0.771, 0.964], ["N", "2i", 0.2365, 0.1774, 0.8934], ["N", "2i", 0.2684, 0.4946, 0.8317], ["N", "2i", 0.3816, 0.7931, 0.5564], ["H", "2i", 0.0295, 0.6635, 0.5077], ["H", "2i", 0.0955, 0.8698, 0.4245], ["H", "2i", 0.1421, 0.8947, 0.6546], ["H", "2i", 0.3233, 0.5347, 0.3735], ["H", "2i", 0.3945, 0.3044, 0.5627], ["H", "2i", 0.3696, 0.7431, 0.2914], ["H", "2i", 0.5103, 0.0497, 0.1891]], "relaxed_in": "r²SCAN+rVV10", "starting_structure": "a measured one from the Crystallography Open Database"}, "values": {"has_imaginary_modes": null, "highest_frequency_cm-1": 3158, "optical_frequencies_at_gamma_cm-1": [57, 58, 66, 74, 87, 92, 102, 108, 110, 121, 125, 128, 132, 137, 141, 153, 158, 166, 176, 180, 189, 201, 202, 210, 218, 223, 224, 235, 249, 280, 282, 283, 368, 370, 385, 400, 415, 417, 508, 516, 526, 527, 546, 549, 655, 656, 679, 682, 876, 880, 951, 951, 1024, 1024, 1068, 1069, 1118, 1121, 1123, 1123, 1170, 1172, 1263, 1263, 1406, 1408, 1427, 1428, 1431, 1432, 1435, 1438, 1450, 1453, 1462, 1473, 1479, 1479, 1489, 1501, 1530, 1531, 1668, 1670, 2210, 2238, 2281, 2285, 3011, 3013, 3020, 3020, 3042, 3043, 3074, 3076, 3085, 3088, 3155, 3155, 3158, 3158], "frequencies_at_zone_boundary_cm-1": {"q = (0, 1/2, 0)": [27, 32, 64, 66, 76, 76, 77, 87, 95, 98, 103, 107, 120, 126, 132, 132, 134, 144, 147, 153, 156, 169, 173, 190, 197, 205, 215, 218, 220, 228, 252, 271, 279, 281, 283, 370, 373, 392, 400, 415, 416, 509, 516, 527, 528, 546, 549, 654, 655, 680, 681, 874, 881, 947, 950, 1023, 1025, 1067, 1070, 1118, 1120, 1123, 1125, 1171, 1172, 1263, 1263, 1406, 1407, 1427, 1428, 1433, 1433, 1435, 1440, 1447, 1458, 1464, 1468, 1476, 1489, 1494, 1495, 1529, 1533, 1665, 1674, 2218, 2272, 2285, 2301, 3011, 3013, 3020, 3020, 3042, 3043, 3075, 3076, 3086, 3088, 3154, 3155, 3158, 3158], "q = (0, 0, 1/2)": [28, 45, 46, 54, 62, 70, 76, 87, 88, 97, 100, 108, 113, 117, 128, 134, 138, 147, 152, 156, 169, 174, 180, 191, 202, 206, 218, 219, 225, 229, 233, 249, 280, 280, 286, 372, 373, 386, 401, 414, 418, 511, 516, 526, 527, 546, 549, 656, 658, 681, 682, 876, 880, 951, 952, 1023, 1024, 1069, 1069, 1118, 1122, 1124, 1126, 1170, 1172, 1263, 1264, 1406, 1409, 1428, 1428, 1431, 1432, 1436, 1438, 1450, 1454, 1462, 1472, 1479, 1479, 1490, 1501, 1529, 1533, 1667, 1685, 2210, 2238, 2284, 2285, 3011, 3013, 3020, 3020, 3042, 3043, 3074, 3077, 3085, 3088, 3155, 3155, 3158, 3158], "q = (1/2, 0, 0)": [33, 53, 54, 55, 68, 74, 78, 78, 97, 98, 102, 111, 117, 119, 124, 128, 142, 148, 158, 161, 172, 174, 178, 190, 202, 202, 206, 218, 226, 227, 247, 249, 276, 280, 288, 369, 371, 385, 400, 412, 416, 510, 518, 526, 528, 546, 549, 655, 657, 678, 679, 876, 880, 951, 951, 1024, 1024, 1066, 1068, 1119, 1123, 1124, 1128, 1170, 1176, 1263, 1263, 1405, 1411, 1427, 1428, 1432, 1432, 1434, 1436, 1446, 1456, 1465, 1470, 1479, 1482, 1493, 1496, 1534, 1536, 1670, 1692, 2223, 2223, 2282, 2286, 3010, 3012, 3021, 3021, 3042, 3043, 3074, 3076, 3086, 3088, 3155, 3155, 3158, 3158], "q = (1/2, 0, 1/2)": [34, 43, 44, 62, 66, 68, 71, 90, 91, 101, 103, 113, 121, 126, 132, 136, 143, 144, 153, 155, 165, 178, 179, 187, 198, 205, 206, 217, 226, 227, 244, 248, 277, 284, 285, 368, 371, 385, 401, 413, 417, 509, 517, 526, 528, 546, 549, 656, 657, 678, 678, 877, 879, 951, 951, 1023, 1024, 1066, 1068, 1120, 1123, 1124, 1128, 1170, 1176, 1263, 1263, 1406, 1407, 1428, 1428, 1431, 1431, 1436, 1438, 1446, 1454, 1465, 1470, 1479, 1480, 1493, 1496, 1536, 1536, 1674, 1678, 2223, 2223, 2284, 2286, 3010, 3012, 3020, 3021, 3042, 3043, 3074, 3076, 3086, 3088, 3155, 3155, 3158, 3158], "q = (0, 1/2, 1/2)": [37, 49, 50, 60, 68, 72, 72, 84, 98, 108, 112, 112, 117, 120, 125, 131, 138, 138, 150, 154, 164, 164, 177, 190, 200, 201, 208, 221, 223, 229, 252, 272, 278, 280, 283, 370, 372, 387, 405, 415, 416, 508, 516, 527, 529, 547, 549, 654, 655, 680, 681, 875, 881, 948, 949, 1024, 1024, 1067, 1070, 1117, 1121, 1123, 1126, 1171, 1171, 1263, 1263, 1406, 1407, 1426, 1429, 1432, 1434, 1435, 1440, 1447, 1458, 1464, 1467, 1476, 1489, 1494, 1494, 1528, 1533, 1668, 1673, 2218, 2272, 2284, 2286, 3011, 3013, 3020, 3020, 3042, 3043, 3075, 3076, 3086, 3088, 3155, 3155, 3158, 3158], "q = (1/2, 1/2, 1/2)": [38, 58, 60, 69, 75, 77, 80, 90, 99, 99, 106, 109, 115, 129, 129, 137, 140, 145, 150, 153, 158, 169, 172, 192, 193, 198, 211, 216, 220, 228, 242, 271, 279, 284, 285, 369, 371, 387, 401, 413, 414, 508, 517, 527, 529, 546, 550, 654, 656, 676, 679, 876, 881, 947, 950, 1024, 1024, 1066, 1067, 1122, 1122, 1124, 1125, 1173, 1173, 1263, 1263, 1406, 1406, 1426, 1429, 1433, 1434, 1436, 1436, 1450, 1451, 1463, 1476, 1478, 1480, 1489, 1496, 1531, 1540, 1670, 1679, 2237, 2242, 2282, 2290, 3011, 3012, 3020, 3021, 3042, 3043, 3075, 3076, 3086, 3088, 3154, 3155, 3158, 3158], "q = (1/2, 1/2, 0)": [40, 59, 66, 68, 77, 78, 79, 80, 97, 105, 111, 112, 123, 124, 128, 132, 141, 145, 147, 149, 163, 164, 176, 191, 192, 200, 206, 219, 222, 229, 244, 270, 279, 281, 288, 368, 373, 388, 399, 413, 414, 509, 518, 527, 528, 546, 550, 653, 656, 677, 679, 875, 881, 947, 950, 1023, 1024, 1067, 1067, 1121, 1122, 1123, 1126, 1173, 1173, 1263, 1263, 1405, 1406, 1427, 1429, 1432, 1433, 1436, 1437, 1450, 1451, 1464, 1476, 1479, 1480, 1489, 1497, 1531, 1538, 1674, 1677, 2239, 2244, 2282, 2291, 3010, 3012, 3020, 3021, 3042, 3043, 3075, 3076, 3086, 3088, 3154, 3155, 3158, 3158]}, "dispersion_cm-1": {"(ζ, 0, 0)": {"ζ = 0": [0, 0, 0, 58, 58, 67, 75, 87, 93, 102, 108, 110, 121, 125, 128, 132, 137, "…", 3088, 3155, 3155, 3158, 3158], "ζ = 1/4*": [20, 32, 41, 61, 63, 71, 79, 83, 92, 102, 106, 108, 117, 118, 127, "…", 3088, 3155, 3155, 3158, 3158], "ζ = 1/2": [33, 53, 54, 55, 69, 74, 78, 78, 97, 98, 102, 111, 117, 119, 124, "…", 3086, 3088, 3155, 3155, 3158, 3158]}, "(0, ζ, 0)": {"ζ = 0": [0, 0, 0, 58, 58, 67, 75, 87, 93, 103, 108, 110, 121, 126, 128, 132, 137, "…", 3088, 3155, 3155, 3158, 3158], "ζ = 1/4*": [12, 22, 53, 57, 64, 78, 85, 89, 93, 95, 103, 108, 113, 126, 127, "…", 3088, 3155, 3155, 3158, 3158], "ζ = 1/2": [27, 32, 64, 66, 76, 76, 77, 87, 95, 98, 103, 107, 120, 126, 131, "…", 3088, 3155, 3155, 3158, 3158]}, "(0, 0, ζ)": {"ζ = 0": [0, 0, 0, 57, 58, 67, 74, 87, 93, 102, 108, 110, 121, 125, 128, 132, 137, "…", 3088, 3155, 3155, 3158, 3158], "ζ = 1/4*": [17, 28, 40, 53, 61, 66, 75, 85, 92, 99, 106, 112, 115, 117, 128, "…", 3088, 3155, 3155, 3158, 3158], "ζ = 1/2": [28, 45, 46, 55, 62, 70, 76, 87, 88, 97, 100, 108, 113, 117, 128, "…", 3088, 3155, 3155, 3158, 3158]}}, "density_of_states": {"bin_width_cm-1": 200, "percent_of_modes": [24, 13, 9, 4, 4, 10, 2, 17, 2, 0, 0, 4, 0, 0, 0, 13]}, "mean_frequency_cm-1": 1071, "mean_frequency_by_element_cm-1": {"Mn": 175, "C": 816, "O": 475, "N": 627, "H": 1657}, "debye_temperature_of_the_mean_frequency_K": 2055, "widest_gap_cm-1": 702, "branch_groups": [{"branches": 35, "range_cm-1": [0, 300], "kinetic_energy_percent": {"N": 37, "C": 28, "H": 18}}, {"branches": 2, "range_cm-1": [368, 378], "kinetic_energy_percent": {"O": 45, "C": 28, "H": 17}}, {"branches": 2, "range_cm-1": [385, 405], "kinetic_energy_percent": {"C": 36, "H": 35, "N": 17, "O": 12}}, {"branches": 2, "range_cm-1": [412, 418], "kinetic_energy_percent": {"C": 46, "H": 37, "N": 11}}, {"branches": 2, "range_cm-1": [508, 518], "kinetic_energy_percent": {"C": 65, "N": 35}}, {"branches": 2, "range_cm-1": [526, 529], "kinetic_energy_percent": {"C": 78, "N": 22}}, {"branches": 2, "range_cm-1": [546, 550], "kinetic_energy_percent": {"C": 80, "N": 20}}, {"branches": 2, "range_cm-1": [653, 664], "kinetic_energy_percent": {"C": 69, "N": 31}}, {"branches": 2, "range_cm-1": [676, 684], "kinetic_energy_percent": {"C": 46, "O": 38, "H": 11}}, {"branches": 2, "range_cm-1": [874, 881], "kinetic_energy_percent": {"C": 71, "H": 19}}, {"branches": 2, "range_cm-1": [947, 952], "kinetic_energy_percent": {"N": 82, "C": 18}}, {"branches": 2, "range_cm-1": [1023, 1025], "kinetic_energy_percent": {"H": 64, "C": 31}}, {"branches": 2, "range_cm-1": [1066, 1070], "kinetic_energy_percent": {"H": 66, "C": 27}}, {"branches": 4, "range_cm-1": [1117, 1128], "kinetic_energy_percent": {"H": 70, "C": 27}}, {"branches": 2, "range_cm-1": [1170, 1176], "kinetic_energy_percent": {"H": 70, "C": 19, "N": 10}}, {"branches": 2, "range_cm-1": [1263, 1264], "kinetic_energy_percent": {"N": 53, "C": 27, "H": 18}}, {"branches": 2, "range_cm-1": [1405, 1412], "kinetic_energy_percent": {"H": 76, "O": 12, "C": 10}}, {"branches": 14, "range_cm-1": [1426, 1501], "kinetic_energy_percent": {"H": 71, "N": 19}}, {"branches": 2, "range_cm-1": [1528, 1540], "kinetic_energy_percent": {"H": 68, "N": 17}}, {"branches": 2, "range_cm-1": [1665, 1701], "kinetic_energy_percent": {"C": 58, "N": 15, "H": 14, "O": 13}}, {"branches": 4, "range_cm-1": [2210, 2308], "kinetic_energy_percent": {"C": 66, "N": 34}}, {"branches": 2, "range_cm-1": [3010, 3013], "kinetic_energy_percent": {"H": 97}}, {"branches": 2, "range_cm-1": [3019, 3021], "kinetic_energy_percent": {"H": 97}}, {"branches": 2, "range_cm-1": [3042, 3043], "kinetic_energy_percent": {"H": 92}}, {"branches": 2, "range_cm-1": [3074, 3077], "kinetic_energy_percent": {"H": 91}}, {"branches": 2, "range_cm-1": [3085, 3088], "kinetic_energy_percent": {"H": 91}}, {"branches": 4, "range_cm-1": [3154, 3158], "kinetic_energy_percent": {"H": 91}}], "zero_point_energy_meV_per_atom": 199.2, "vibrational_free_energy_meV_per_atom": {"50 K": 199, "100 K": 197, "200 K": 190, "298 K": 178, "600 K": 119, "1000 K": 4}, "vibrational_entropy_J_per_K_mol_atoms": {"50 K": 1.6, "100 K": 4.6, "200 K": 9.7, "298 K": 13.7, "600 K": 23.0, "1000 K": 32.1}, "isochoric_heat_capacity_J_per_K_mol_atoms": {"50 K": 2.9, "100 K": 5.8, "200 K": 9.0, "298 K": 11.0, "600 K": 15.9, "1000 K": 19.5}, "isochoric_specific_heat_at_298_K_J_per_g_K": 1.16, "mean_on_site_force_constant_N_per_m": {"Mn": 126, "C": 899, "O": 432, "N": 659, "H": 228}, "rms_displacement_along_one_axis_at_298_K_Å": null, "rms_displacement_along_one_axis_at_0_K_Å": null, "rms_displacement_by_axis_at_298_K_Å": null}, "ground_state": {"method": "r²SCAN+rVV10", "program": "dft", "energy_above_hull_meV_per_atom": 222, "magnetic_order": "antiferromagnetic"}, "notes_on_the_results": {"notes": ["No mode is imaginary at the wavevectors that were calculated. Between them the interpolation dips to 12i cm⁻¹ in a few modes, which is probably its own error.", "The mode of 27 cm⁻¹ at q = (0, 1/2, 0) is within the calculation's noise of zero, and so might be imaginary.", "The optical frequencies at Γ are without the shift of the longitudinal modes, which takes none above the highest.", "The zone's boundary is listed only where a wave doubles the cell. The softest mode there has 33% of its kinetic energy on N, 30% on C, 21% on Mn and 11% on O, and moves the atoms mostly along a. H moves furthest.", "The displacements are unsettled and may be far off, and the sums at 50 to 200 K are less sure than the rest, since they rest on the longest waves, which the interpolation makes too soft.", "The forces are those of its calculated antiferromagnetic order at 0 K.", "The dispersion's lines are in the reciprocal axes of the conventional cell, and run from Γ up to the wave that doubles the primitive cell. A point with * is interpolated, which is least sure for the lowest branches, and can make a real mode imaginary. At ζ = 0 the longitudinal modes have their shift for that direction. Here the interpolation may well make the lowest modes too soft. Only the lowest and the highest modes are listed, and … stands for the rest.", "The remaining notes are on the crystal's structure and ground state.", "Its volume ends 7% smaller than in the measured structure from which it began. The calculation leaves out thermal and zero-point expansion."]}, "run_times": {"this_property": ["r²SCAN+rVV10 single point, 491 runs (spin-polarised): from 28 s (70 atoms, 32 k-points) to 2.3 min (140 atoms, 16 k-points) on 16 vCPUs, summing to 9.8 h.", "PBEsol+U single point (70 atoms, 16 k-points, spin-polarised): 18 s on 16 vCPUs (AMD EPYC).", "PBEsol+U relaxation, 3 runs (70 atoms, spin-polarised): from 11 s (12 k-points, 2 steps) to 89 s (16 k-points, 19 steps) on 16 vCPUs (AMD EPYC), summing to 2.6 min.", "PBEsol+U single point with band energies, 2 runs (70 atoms, 60 k-points, spin-polarised): 95 s (bands at 59 k-points) and 1.8 min (bands at 96 k-points) on 16 vCPUs (AMD EPYC).", "PBEsol+U DFPT permittivity and Born charges with their ground state (70 atoms, 12 k-points, further k-points of its own for the field's response, spin-polarised): 1.7 min on 16 vCPUs (AMD EPYC).", "phonopy, phonon spectrum and thermal properties from given force constants (35 atoms): 21 s on 4 vCPUs (AMD EPYC).", "phonopy, phonon density of states from given force constants (35 atoms): 7 s on 4 vCPUs (AMD EPYC).", "phonopy, phonon dispersion from given force constants (35 atoms): 2 s on 4 vCPUs (AMD EPYC).", "Together these used 158 vCPU-hours."]}}